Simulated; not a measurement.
{"material": "amorphous AlBO₃ on InAs", "family": "amorphous insulators on silicon, germanium and other cubic channels", "design": {"channel": "InAs", "host": "B", "guest": "Al", "share": 0.5, "nitrogen": 0}, "what": "one cell of amorphous AlBO₃", "formula": "Al26B26O78", "method": "Quenched from the melt with the learned potential PET-MAD, which also gave the vibrations, and relaxed with its cell in r²SCAN (our DFT code). The gap with vibrations is from one snapshot, so its difference from the gap at rest is noisy. A gap is at Γ. It passes over one filled level for every 20 anions, and up to as many empty ones that are spread over fewer than ten atoms. The optical permittivity is from r²SCAN in VASP.", "check_against_measurements": {"summary": "This method failed its check, against internal photoemission from one group on 12 channels and photoemission from seven groups on silicon. Between channels, a change in the insulator's conduction edge over the channel's valence edge was 0.68 eV off (root mean square), where 0.5 was allowed and predicting no change gives 0.70. A change of insulator was 0.69 eV off for electrons, against 0.64, and 0.87 for holes, against 0.92. Without silica, both were about twice as far off as predicting no change. Against internal photoemission, the conduction edges of insulators other than silica lay 0.5 eV too low on silicon, on average, and 0.5 eV too high on germanium. Barriers for holes were 0.7 eV too high on average, and Al₂O₃'s and HfO₂'s on silicon 0.9 to 2.3 eV too high. Nine of the alloy channels weren't compared, SiGe among them. The channel's gap, which the barrier for electrons subtracts, is unchecked, as are the density, the permittivity and the bonds.", "properties": {}}, "caveats": ["By our own rule, a cell is partly crystallised if its cations' strongest Bragg peak is over half a perfect crystal's. Glassy ones have 0.15 to 0.4 of it, and some lie between.", "The hybrid's gaps of these glasses can miss those of real films by about 2 eV either way. Silica's is 9.9 eV against a measured 8.9 (Afanas'ev and Stesmans, 2000)."], "quench_ps": 14.1, "partly_crystallised": false, "density_g_cm3": 2.336, "optical_permittivity_zz": 2.37, "gap_ev": {"r2scan": 5.189, "hse06": 6.335, "dielectric_dependent_pbe0": 8.854, "dielectric_dependent_pbe0_with_vibrations": 8.604}, "cations": {"Al": {"anions_around": 4.423, "median_bond_angstrom": 1.809}, "B": {"anions_around": 3.077, "median_bond_angstrom": 1.377}}, "largest_force_left_ev_angstrom": 0.041, "structure_from_learned_potential": {"lattice_angstrom": [[11.738, 0.0, 0.0], [0.0, 11.738, 0.0], [0.0, 0.0, 11.738]], "sites_fractional": [["B", 0.1902, 0.7235, 0.6112], ["O", 0.866, 0.0204, 0.8021], ["O", 0.7024, 0.8301, 0.4086], ["Al", 0.753, 0.6873, 0.783], ["B", 0.362, 0.1632, 0.5484], ["Al", 0.4915, 0.6159, 0.1722], ["O", 0.4619, 0.3542, 0.3489], ["O", 0.9387, 0.365, 0.9627], ["B", 0.1489, 0.7014, 0.1229], ["O", 0.6662, 0.2103, 0.5227], ["O", 0.3342, 0.0194, 0.8331], ["Al", 0.4374, 0.5205, 0.9214], ["O", 0.4129, 0.3878, 0.9704], ["O", 0.5082, 0.6184, 0.0144], ["B", 0.6759, 0.2939, 0.2439], ["O", 0.4483, 0.684, 0.6721], ["O", 0.0843, 0.7179, 0.5606], ["O", 0.1256, 0.6472, 0.2273], ["Al", 0.7359, 0.0862, 0.4591], ["O", 0.8579, 0.1822, 0.4553], ["O", 0.9524, 0.681, 0.4026], ["O", 0.7047, 0.6095, 0.3576], ["B", 0.4898, 0.6463, 0.5672], ["O", 0.9382, 0.5575, 0.8994], ["O", 0.7135, 0.3371, 0.3432], ["B", 0.1827, 0.9347, 0.3745], ["O", 0.977, 0.0888, 0.5985], ["Al", 0.2292, 0.5371, 0.2554], ["O", 0.8407, 0.5898, 0.5482], ["O", 0.1821, 0.4069, 0.2138], ["Al", 0.7055, 0.8783, 0.9431], ["O", 0.8698, 0.8354, 0.5915], ["Al", 0.8485, 0.9764, 0.1434], ["B", 0.3948, 0.2812, 0.9315], ["B", 0.7583, 0.5339, 0.6057], ["B", 0.9325, 0.4431, 0.8803], ["O", 0.8223, 0.5201, 0.2333], ["B", 0.5519, 0.2263, 0.5372], ["Al", 0.7266, 0.1865, 0.0565], ["O", 0.7494, 0.9982, 0.5903], ["B", 0.6074, 0.6819, 0.9775], ["Al", 0.4401, 0.0988, 0.7635], ["Al", 0.8577, 0.5668, 0.3911], ["O", 0.233, 0.8145, 0.6635], ["B", 0.107, 0.3232, 0.206], ["O", 0.8415, 0.9292, 0.9971], ["O", 0.1269, 0.0123, 0.7909], ["O", 0.1758, 0.99, 0.2665], ["Al", 0.2811, 0.1786, 0.1159], ["O", 0.9098, 0.2851, 0.6073], ["O", 0.38, 0.2243, 0.2109], ["O", 0.7666, 0.2856, 0.1659], ["O", 0.8499, 0.1389, 0.977], ["B", 0.48, 0.8567, 0.2098], ["O", 0.5142, 0.5305, 0.5533], ["Al", 0.8637, 0.3736, 0.261], ["B", 0.417, 0.6088, 0.7523], ["Al", 0.2078, 0.6891, 0.9005], ["B", 0.5907, 0.2797, 0.8639], ["Al", 0.9989, 0.0685, 0.7448], ["Al", 0.2162, 0.0792, 0.9182], ["Al", 0.0997, 0.6981, 0.378], ["O", 0.7062, 0.056, 0.1376], ["O", 0.191, 0.5758, 0.4059], ["O", 0.5672, 0.043, 0.7218], ["Al", 0.239, 0.9142, 0.1447], ["O", 0.5138, 0.3292, 0.5832], ["O", 0.4833, 0.5117, 0.7741], ["O", 0.6608, 0.0643, 0.3347], ["O", 0.8886, 0.4188, 0.4098], ["O", 0.3014, 0.4477, 0.5107], ["B", 0.7863, 0.8813, 0.3502], ["O", 0.9506, 0.063, 0.1926], ["O", 0.8074, 0.8711, 0.239], ["O", 0.4714, 0.1532, 0.4989], ["O", 0.6198, 0.5399, 0.1866], ["Al", 0.7016, 0.9861, 0.7415], ["Al", 0.2381, 0.908, 0.7774], ["B", 0.9834, 0.6299, 0.8168], ["O", 0.6318, 0.3458, 0.7826], ["O", 0.1495, 0.2129, 0.1794], ["O", 0.4716, 0.232, 0.8523], ["O", 0.3507, 0.1558, 0.6603], ["B", 0.4656, 0.2808, 0.2601], ["O", 0.6973, 0.0229, 0.8998], ["O", 0.6395, 0.2512, 0.9617], ["Al", 0.7856, 0.325, 0.4821], ["O", 0.976, 0.2188, 0.786], ["B", 0.927, 0.1779, 0.5509], ["O", 0.0941, 0.6519, 0.8097], ["O", 0.191, 0.6341, 0.0378], ["B", 0.1842, 0.1208, 0.4486], ["O", 0.371, 0.8542, 0.1816], ["O", 0.2369, 0.8299, 0.8999], ["O", 0.3404, 0.6171, 0.8442], ["B", 0.8218, 0.0327, 0.916], ["O", 0.9036, 0.6781, 0.7416], ["B", 0.8259, 0.923, 0.5393], ["O", 0.2717, 0.1899, 0.4797], ["O", 0.9214, 0.4125, 0.7632], ["Al", 0.0705, 0.1073, 0.2574], ["O", 0.8461, 0.9582, 0.4246], ["O", 0.1354, 0.8148, 0.1159], ["Al", 0.9383, 0.707, 0.5746], ["O", 0.3677, 0.567, 0.223], ["O", 0.7148, 0.8342, 0.7952], ["O", 0.0946, 0.1508, 0.9618], ["O", 0.2595, 0.037, 0.0633], ["O", 0.5082, 0.7185, 0.4826], ["O", 0.5731, 0.2599, 0.2087], ["O", 0.7202, 0.4279, 0.5774], ["O", 0.6158, 0.7898, 0.0179], ["O", 0.1768, 0.8222, 0.3778], ["Al", 0.9745, 0.2234, 0.9434], ["Al", 0.4387, 0.4147, 0.4792], ["O", 0.6947, 0.582, 0.6899], ["B", 0.936, 0.3065, 0.7206], ["Al", 0.587, 0.44, 0.6736], ["O", 0.2524, 0.6226, 0.5956], ["Al", 0.6069, 0.727, 0.3757], ["O", 0.5463, 0.9524, 0.2101], ["O", 0.9929, 0.3255, 0.2159], ["O", 0.0902, 0.1599, 0.3952], ["B", 0.7106, 0.554, 0.2512], ["O", 0.5323, 0.7498, 0.243], ["O", 0.6819, 0.6354, 0.905], ["B", 0.6352, 0.0236, 0.2315], ["O", 0.3059, 0.2177, 0.9679], ["B", 0.2465, 0.547, 0.5066], ["O", 0.1987, 0.0036, 0.4663]]}, "structure_after_r2scan": {"lattice_angstrom": [[11.546, -0.029, 0.13], [-0.029, 11.84, -0.415], [0.13, -0.415, 11.616]], "sites_fractional": [["B", 0.1862, 0.7294, 0.6196], ["O", 0.8657, 0.0135, 0.7976], ["O", 0.6974, 0.8364, 0.4009], ["Al", 0.7481, 0.6962, 0.7822], ["B", 0.3597, 0.1621, 0.5576], ["Al", 0.4857, 0.6162, 0.1684], ["O", 0.4629, 0.345, 0.3515], ["O", 0.9206, 0.3796, 0.9508], ["B", 0.1474, 0.6947, 0.1252], ["O", 0.6658, 0.2109, 0.5192], ["O", 0.3292, 0.0282, 0.8432], ["Al", 0.4269, 0.5261, 0.9207], ["O", 0.4009, 0.4001, 0.9754], ["O", 0.5011, 0.6287, 0.0125], ["B", 0.6704, 0.2764, 0.2357], ["O", 0.4541, 0.6837, 0.6757], ["O", 0.0835, 0.7305, 0.5616], ["O", 0.1254, 0.6406, 0.2263], ["Al", 0.7474, 0.0874, 0.4631], ["O", 0.867, 0.1865, 0.465], ["O", 0.9526, 0.6782, 0.4008], ["O", 0.7032, 0.614, 0.3509], ["B", 0.4952, 0.6429, 0.5665], ["O", 0.9294, 0.5647, 0.885], ["O", 0.709, 0.3273, 0.3352], ["B", 0.1829, 0.9344, 0.3747], ["O", 0.9829, 0.075, 0.5923], ["Al", 0.2255, 0.5295, 0.2535], ["O", 0.8412, 0.5872, 0.5423], ["O", 0.1794, 0.3985, 0.2071], ["Al", 0.7001, 0.89, 0.9506], ["O", 0.8597, 0.8349, 0.5881], ["Al", 0.848, 0.9755, 0.1455], ["B", 0.3963, 0.2875, 0.9501], ["B", 0.7633, 0.5298, 0.6036], ["B", 0.9372, 0.4488, 0.8663], ["O", 0.8179, 0.5114, 0.2234], ["B", 0.5502, 0.2262, 0.5352], ["Al", 0.7178, 0.1643, 0.0367], ["O", 0.7499, 0.0029, 0.5916], ["B", 0.5997, 0.6958, 0.9786], ["Al", 0.4391, 0.1023, 0.7721], ["Al", 0.8571, 0.5623, 0.3818], ["O", 0.2299, 0.8162, 0.6852], ["B", 0.1003, 0.3162, 0.1981], ["O", 0.8483, 0.9302, 0.9921], ["O", 0.1163, 0.0163, 0.8139], ["O", 0.1648, 0.9901, 0.2768], ["Al", 0.2758, 0.1638, 0.1387], ["O", 0.9951, 0.2797, 0.5928], ["O", 0.3743, 0.1882, 0.2428], ["O", 0.7584, 0.2692, 0.1524], ["O", 0.8657, 0.1372, 0.9784], ["B", 0.4751, 0.8566, 0.1969], ["O", 0.5218, 0.5281, 0.5501], ["Al", 0.8562, 0.3663, 0.2408], ["B", 0.419, 0.6108, 0.7522], ["Al", 0.2057, 0.6918, 0.9018], ["B", 0.5917, 0.2846, 0.8629], ["Al", 0.9975, 0.0673, 0.738], ["Al", 0.2095, 0.1035, 0.9258], ["Al", 0.1029, 0.7014, 0.3797], ["O", 0.7, 0.0417, 0.1327], ["O", 0.1894, 0.5767, 0.4058], ["O", 0.569, 0.0447, 0.7347], ["Al", 0.244, 0.8905, 0.08], ["O", 0.51, 0.3305, 0.5841], ["O", 0.481, 0.5136, 0.7727], ["O", 0.6728, 0.0614, 0.3358], ["O", 0.8882, 0.4145, 0.3928], ["O", 0.2985, 0.4528, 0.5088], ["B", 0.7879, 0.8802, 0.3446], ["O", 0.9376, 0.0706, 0.2093], ["O", 0.8123, 0.8661, 0.2315], ["O", 0.4677, 0.15, 0.5008], ["O", 0.6157, 0.5425, 0.1764], ["Al", 0.705, 0.9884, 0.7442], ["Al", 0.2322, 0.915, 0.7991], ["B", 0.9778, 0.6395, 0.812], ["O", 0.6302, 0.3506, 0.7831], ["O", 0.1425, 0.2054, 0.2075], ["O", 0.4686, 0.2397, 0.858], ["O", 0.3495, 0.1517, 0.6697], ["B", 0.4621, 0.2576, 0.2712], ["O", 0.7015, 0.0346, 0.9138], ["O", 0.6448, 0.2536, 0.9551], ["Al", 0.7882, 0.3197, 0.4667], ["O", 0.9779, 0.2156, 0.7838], ["B", 0.9776, 0.1712, 0.527], ["O", 0.0898, 0.6681, 0.8116], ["O", 0.196, 0.6307, 0.0331], ["B", 0.1814, 0.1166, 0.4692], ["O", 0.3746, 0.8509, 0.1423], ["O", 0.2407, 0.8366, 0.9243], ["O", 0.3369, 0.6235, 0.8425], ["B", 0.8348, 0.031, 0.9171], ["O", 0.9006, 0.6891, 0.7385], ["B", 0.8274, 0.9249, 0.5386], ["O", 0.2635, 0.1932, 0.498], ["O", 0.965, 0.4115, 0.7514], ["Al", 0.0629, 0.0984, 0.2757], ["O", 0.853, 0.9539, 0.4236], ["O", 0.1279, 0.8064, 0.1222], ["Al", 0.9347, 0.7102, 0.5694], ["O", 0.3649, 0.5598, 0.2198], ["O", 0.706, 0.842, 0.7986], ["O", 0.1112, 0.207, 0.9657], ["O", 0.2324, 0.0359, 0.06], ["O", 0.5067, 0.7124, 0.4827], ["O", 0.5655, 0.2358, 0.2059], ["O", 0.7318, 0.4197, 0.5786], ["O", 0.6049, 0.8052, 0.0221], ["O", 0.1835, 0.8223, 0.3779], ["Al", 0.9732, 0.2432, 0.9434], ["Al", 0.4379, 0.4133, 0.4823], ["O", 0.696, 0.5798, 0.6905], ["B", 0.9801, 0.3015, 0.7075], ["Al", 0.5913, 0.4394, 0.6747], ["O", 0.2472, 0.6285, 0.5999], ["Al", 0.6014, 0.7315, 0.3706], ["O", 0.5365, 0.9535, 0.2224], ["O", 0.9863, 0.325, 0.18], ["O", 0.0732, 0.1534, 0.4282], ["B", 0.7071, 0.5538, 0.2421], ["O", 0.5199, 0.753, 0.2416], ["O", 0.6795, 0.6492, 0.9056], ["B", 0.6325, 0.0199, 0.2347], ["O", 0.327, 0.2143, 0.0033], ["B", 0.2431, 0.5509, 0.5066], ["O", 0.2029, 0.0039, 0.4746]]}, "run_times": ["r²SCAN and HSE06 on the channel's crystal in our DFT code (8 atoms): 52 s on 16 vCPUs (AMD EPYC).", "melt, quench and vibrations of the glass with PET-MAD, 6 runs (130 atoms): 977 to 2,703 s each on 4 vCPUs (AMD EPYC, Intel Xeon).", "r²SCAN relaxation of the glass in our DFT code, 6 runs (130 atoms): 220 to 573 s each on 16 vCPUs (AMD EPYC, Intel Xeon).", "levels of the glass in our DFT code, once with HSE06 and twice with dielectric-dependent PBE0, 6 runs (130 atoms): 246 to 554 s each on 16 vCPUs (AMD EPYC, Intel Xeon).", "melt and quench of the insulator on the channel with PET-MAD, 10 runs (290 atoms): 828 to 1,614 s each on 16 vCPUs (AMD EPYC, Intel Xeon).", "r²SCAN relaxation of the stack in our DFT code, 10 runs (290 atoms): 211 to 567 s each on 16 vCPUs (AMD EPYC, Intel Xeon)."]}